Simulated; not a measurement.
{"fragment": "H2", "formula": "H2", "covered_by": "Si*, 15 in the cell, or 12.1 a nm²", "face": "tetragonal WSi₂(112)", "about": "Part of a network of reactions for the thermal atomic layer deposition of WSi2 on itself. The slab was cut from the crystal at rev-vdW-DF2's lattice (a = 3.226, c = 7.858 Å), and is 8.4 Å thick, with its lowest 57% of atoms held and Si outermost. In rev-vdW-DF2 it had the lowest surface energy of 19 endings of 9 low-index faces that aren't polar, each in its smallest cell, at chemical potentials midway between those of the film's equilibria with its two neighbouring solids. In rev-vdW-DF2's tests of this slab with Cl, CO and an adatom, a finer k-mesh than the energies' moved an energy of adsorption by up to 0.005 eV (0.3%), a wider cell (where the site was the same) by 0.04 eV (2.4%), and more held layers by 0.09 eV (5.5%), where the percentages are of those energies' mean size. Its outer atoms shift off their symmetric places, in patterns that lie within 0.02 eV a cell of one another. The film is taken to be this form of the crystal, though it may grow in another, or be amorphous.", "method": "Plane-wave PAW DFT in our DFT code. rev-vdW-DF2 made the structures and vibrations, from starts that learned potentials proposed, and r²SCAN+rVV10, optB88-vdW and RPBE are single points on those structures. optB88-vdW is close kin to rev-vdW-DF2, so their agreement shows little. RPBE has no dispersion, so it binds large fragments too weakly, to the slab and to each other. A star marks what is adsorbed. Energies are electronic, with no zero-point energy unless they say so. PET-MAD ran with D3 dispersion. The slab is W24Si60, with its lowest 48 atoms held, in a cell of 1.24 nm² by 27.5 Å, with a dipole correction. Its k-mesh is 2×2 shifted for structures and 3×3 for energies, which are extrapolated from a Gaussian smearing of 0.2 eV. Each energy had a search for lower electronic states. rev-vdW-DF2's also tested for a magnet, and the other methods have spin only where it found one. In a bond or a structure the slab's atoms are marked (s) and the layer's (l), and z is from the slab's highest atom under the layer alone. Atoms count as bonded within 1.22 times the sum of their covalent radii plus 0.1 Å, and hollows of different stacking aren't told apart. Wavenumbers are with the slab held still, so by the reduced mass the stretch of a bond to one of its atoms is too low, by up to about half where that atom is much the lighter. The layer is held still too, so the stretch of a heavy atom's bond to one of its light atoms can be several times too low. The layer serves as the surface. Its atoms stay near their places in the lowest arrangement found in which all touch the slab, and none of the slab's moves by over about 1.8 Å. Each energy is taken against that layer alone. Whatever the equation names is added to the whole layer. Whether such a layer would form, or last at a process's temperature, isn't tested here.", "the_layer_alone_in_rev-vdW-DF2": {"copies_by_their_bonds": {"Si to 1 Si": 9, "Si to 3 Si and 1 W": 6}, "contacts_of_bonding_length_between_copies": {"Si–Si": 30}}, "known_errors": ["Against 9 binding energies of H, O and small molecules on Ru, Rh and Ir, derived from measurements, the mean absolute error was 0.33 eV (29% of the mean size) in rev-vdW-DF2, 0.49 (43%) in r²SCAN+rVV10, 0.33 (29%) in optB88-vdW and 0.29 (25%) in RPBE. In rev-vdW-DF2, all of them were too strong. RPBE's error is mostly that of NH₃ and two alkanes, which it binds too weakly or not at all. In rev-vdW-DF2, 7 differences between them of over 0.2 eV (0.61 on average) were 25% off, and 100% had the right sign. So rev-vdW-DF2 missed our pass mark (0.2 eV and 25%, with differences under 50% off and 85% right in sign). Trends between faces are barely tested. No measured case had a halogen, a precursor or a large ligand, or was on Mo or a compound.", "That check is of clean faces. Among spectators only two values were checked, water's binding among O on Ru and CO's barrier to burning among O on Rh (with 0.44 of a layer, against the measured 0.5), and the mean absolute error was 0.18 eV (20% of the mean size) in rev-vdW-DF2, 0.33 (37%) in r²SCAN+rVV10, 0.18 (21%) in optB88-vdW and 0.27 (30%) in RPBE. These are too few for a pass.", "A lower arrangement may exist. A fragment that is no step's reactant has seldom had such a start.", "Of 161 random states and tops on covered faces, a search twice as long from another seed found one lower by over 0.1 eV for 29 (18%), by 1.12 eV at most, and only a higher one for 25. It found one for 1 of the 2 that had none.", "In 14 random cases with no spin in the narrower cells, VASP's r²SCAN+rVV10 gave the saddles' heights over their two ends within 0.008 eV of this program's on average (1.0% of their mean size), and 0.04 eV at worst."], "search": "The learned potential PET-MAD relaxed 40 starts, and then 16 changes to the lowest. The starts brought the free molecule down onto the layer, so a lower form may lie behind a barrier. Another learned potential relaxed the lowest again, with more starts. DFT relaxed 5 of the proposed structures.", "reaction": "H2(g) → H2*", "its_energy_eV": {"covered": {"rev-vdW-DF2": -0.07, "r²SCAN+rVV10": -0.07, "optB88-vdW": -0.08, "RPBE": 0.04, "range": "0.12 eV, of values near zero (0.01 eV without RPBE)", "signs": "differ, but only by RPBE's"}, "clean": {"rev-vdW-DF2": -0.06, "r²SCAN+rVV10": -0.06, "optB88-vdW": -0.08, "RPBE": 0.02}}, "rise_from_the_clean_face_eV": {"rev-vdW-DF2": -0.01, "r²SCAN+rVV10": -0.01, "optB88-vdW": -0.01, "RPBE": 0.02, "range": "0.03 eV, of values near zero (0.00 eV without RPBE)", "signs": "too near zero to tell"}, "in_rev-vdW-DF2": {"bonded": "no bond to the slab", "bonded_on_the_clean_face": "no bond to the slab", "bonds_to_the_slab_Å": "none, and the nearest contact is 3.51 Å", "own_bonds_Å": {"H1–H2": 0.75}, "bader_charge_e": -0.01, "bader_charges_e": {"H1": -0.01, "H2": -0.01}, "work_function_eV": {"the_layer_alone": 5.06, "with_it": 5.04}, "wavenumbers_cm-1": "38 86 143 147 180 4264", "structure_Å": "H1 0.00 0.00 4.56; H2 -0.10 -0.75 4.57"}, "run_times": ["a search for a fragment's layers with the learned potential PET-MAD (113 atoms): 3,032 s on 16 vCPUs (AMD EPYC).", "anneals by molecular dynamics, and relaxations with a learned potential, and not DFT (99 atoms): 115 s on one shared H100.", "relaxations with a learned potential, and not DFT, 2 runs (99 to 101 atoms): 2 to 7 s each on one shared H100.", "rev-vdW-DF2 relaxation of a slab in our DFT code, 9 runs (99 to 101 atoms): 89 to 565 s each on 16 vCPUs (AMD EPYC).", "rev-vdW-DF2 single point on a slab in our DFT code, with a search for lower electronic states, 4 runs (99 to 101 atoms): 33 to 485 s each on 16 vCPUs (AMD EPYC, Intel Xeon).", "a search for a fragment's poses with the learned potential PET-MAD (101 atoms): 209 s on 16 vCPUs (AMD EPYC).", "r²SCAN+rVV10 single point on a slab in our DFT code, with a search for lower electronic states, 2 runs (99 to 101 atoms): 154 to 221 s each on 16 vCPUs (AMD EPYC, Intel Xeon).", "optB88-vdW single point on a slab in our DFT code, with a search for lower electronic states, 2 runs (99 to 101 atoms): 40 to 47 s each on 16 vCPUs (AMD EPYC).", "RPBE single point on a slab in our DFT code, with a search for lower electronic states, 2 runs (99 to 101 atoms): 26 to 141 s each on 16 vCPUs (AMD EPYC, Intel Xeon).", "rev-vdW-DF2 force constants of an adsorbate by finite differences in our DFT code (101 atoms): 355 s on 16 vCPUs (Intel Xeon)."]}